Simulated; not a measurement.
{"formula": "Sr8In2P", "space_group": "C2/m", "property": "plasma frequency and Fermi velocity", "method": {"name": "r²SCAN", "program": "The DFT code and BoltzTraP2 26.3.1", "known_error": "In our tests on 28 metals, its plasma frequencies missed the measured ones by 13% in the median and were mostly too high, most of all in the magnets Fe and FeSn, at 1.7 and 2.6 times the measured."}, "notes": ["BoltzTraP2 interpolated the bands from 321 irreducible k-points. The sums over the Fermi surface are at 300 K, without spin–orbit coupling. The plasma frequency is Drude's, unscreened. All electrons are taken to have one mean free path λ, which isn't calculated. Correlations that make electrons heavier are left out.", "These are the figures of the magnetic order that is given, and can change much with that order."], "caution": "The crystal's structure or ground state is in some doubt; see the notes after the results.", "values": {"plasma_frequency_eV": 1.73, "rms_fermi_velocity_1e5_m_per_s": 2.87, "resistivity_times_mean_free_path_1e-16_ohm_m2": 57.2, "lowest_plasma_frequency_eV": 0.83, "highest_plasma_frequency_eV": 2.59, "resistivity_times_mean_free_path_along_best_axis_1e-16_ohm_m2": 30.7, "resistivity_times_mean_free_path_along_worst_axis_1e-16_ohm_m2": 152, "spin_polarisation_of_current_percent": -5}, "structure": {"cell": {"a": 24.734, "b": 4.523, "c": 8.822, "beta": 92.23}, "sites": [["Sr", "4i", 0.1064, 0, 0.5317], ["Sr", "4i", 0.1233, 0, 0.0131], ["Sr", "4i", 0.2652, 0, 0.2964], ["Sr", "4i", 0.4905, 0, 0.7737], ["In", "4i", 0.3397, 0, 0.6994], ["P", "2a", 0, 0, 0]], "relaxed_in": "r²SCAN", "starting_structure": "a calculated one from the Alexandria database"}, "ground_state": {"method": "r²SCAN", "program": "dft", "energy_above_hull_meV_per_atom": 62, "magnetic_order": "ferromagnetic", "kind_of_order_is_decided_in_this_method": false}, "notes_on_the_results": {"notes": ["The plasma frequency is 2.59 eV along b, 1.23 at 16° from c and 0.83 at 16° from the normal to the bc plane, with a root mean square of 1.73.", "The resistivity times λ is 30.7 × 10⁻¹⁶ Ω m² along b, 75.5 at 15° from c and 152 at 15° from the normal to the bc plane, with a harmonic mean of 57.2.", "The mean plasma frequency is 1.19 eV for the majority spin and 1.25 eV for the minority spin, which add in squares. In these sums the two spins have 0.21 and 0.41 states per eV and atom, with root-mean-square velocities of 3.43 and 2.55 × 10⁵ m/s. With one relaxation time, the current's spin polarisation is 5%, in favour of the minority spin.", "The remaining notes are on the crystal's structure and ground state.", "The magnetic order is undecided, since a rougher run with opposed spins, which are slight within the atomic spheres, ended near or below parallel spins and wasn't followed up. DFT often gives a metal weak moments that the real one lacks, so this one's may not be real."]}, "run_times": {"this_property": ["r²SCAN single point with band energies, 5 runs (11 atoms, 225 k-points, spin-polarised): from 82 s (bands at 51 k-points) to 2.3 min (bands at 321 k-points) on 16 vCPUs (Intel Xeon), summing to 9.0 min.", "BoltzTraP2, band interpolation and Boltzmann transport, 3 runs (11 atoms): from 3 s (13 bands, 321 irreducible k-points) to 5 s (13 bands, 128 irreducible k-points) on 4 vCPUs (AMD EPYC), summing to 13 s.", "Together these used 2.4 vCPU-hours."]}}